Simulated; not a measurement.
{"formula": "Sc3Hf4NbN8", "space_group": "R-3m", "property": "band gap", "method": {"name": "HSE06, without phonons or spin–orbit coupling", "program": "dft", "known_error": "In our tests HSE06 closed several narrow gaps, of up to 0.3 eV, and an optical one of 0.75 eV. A zero can also be false where the real crystal has a lower symmetry."}, "notes": ["The calculation keeps the crystal's symmetry, so it could miss a gap that needs orbitals or charges to order, or atoms to pair."], "values": {"band_gap_eV": 0.0}, "structure": {"cell": {"a": 6.37, "c": 15.537}, "sites": [["Sc", "9d", 0.5, 0, 0.5], ["Hf", "3a", 0, 0, 0], ["Hf", "9e", 0.5, 0, 0], ["Nb", "3b", 0, 0, 0.5], ["N", "6c", 0, 0, 0.2517], ["N", "18h", 0.165, 0.835, 0.0816]], "relaxed_in": "r²SCAN", "starting_structure": "a calculated one from the Alexandria database"}, "ground_state": {"method": "r²SCAN", "program": "dft", "energy_above_hull_meV_per_atom": 34, "band_gap_eV": 0.0, "band_gap_with_spin_orbit_eV": 0.0, "magnetic_order": "none"}, "run_times": {"this_property": ["HSE06 single point with band energies (16 atoms, 108 k-points, bands at 8 k-points): 65 s on 16 vCPUs (AMD EPYC).", "HSE06 single point (16 atoms, 108 k-points): 31 s on 16 vCPUs (AMD EPYC).", "Together these used 26 vCPU-minutes."]}}